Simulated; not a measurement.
{"formula": "Rb2SnAs2S6", "space_group": "P-3", "property": "refractive index and optical absorption", "method": {"name": "r²SCAN+rVV10 by independent particles, moved to HSE06's gap, without excitons, local fields, phonons or spin–orbit coupling", "program": "dft", "known_error": "In our tests on 54 crystals with direct gaps over 1.2 eV, it missed the refractive index measured below the gap by 3% on average, while Abbe numbers were about a quarter too high, and absorption near the edge was often only half the measured."}, "notes": ["Local fields, which are strong in a molecule or a molecular ion, would lower the index most along its bonds, and can halve the birefringence.", "The onsets share the error of HSE06's gap. In our tests on 150 semiconductors to which it gave 1 to 4 eV, HSE06 missed the measured gap by 0.3 eV on average, and was up to about 1 eV too narrow in ionic ones.", "The remaining notes are on the crystal's structure and ground state.", "The gap in r²SCAN+rVV10 is typically 20 to 30% too narrow, by our tests."], "caution": "Some of these results are doubtful; see the notes after them.", "structure": {"cell": {"a": 6.742, "c": 7.421}, "sites": [["Rb", "2d", "1/3", "2/3", 0.394], ["Sn", "1a", 0, 0, 0], ["As", "2d", "1/3", "2/3", 0.93], ["S", "6g", 0.1316, 0.3361, 0.7776]], "relaxed_in": "r²SCAN+rVV10", "starting_structure": "a calculated one, made by putting other elements into a structure from the Materials Project or the Crystallography Open Database and relaxing it with the learned potential PET-OMat"}, "values": {"refractive_index_at_long_wavelengths": 2.41, "electronic_permittivity": 5.82, "refractive_index_at_589_nm": 2.6, "refractive_index_at_589_nm_by_polarisation": {"across c": 2.75, "along c": 2.27}, "birefringence_at_long_wavelengths": 0.345, "birefringence_at_589_nm": 0.476, "abbe_number": null, "onset_of_direct_absorption_at_1_per_μm_eV": 1.81, "onset_above_band_gap_eV": 0.09, "onset_of_direct_absorption_at_10_per_μm_eV": 2.63, "direct_absorption_at_589_nm_per_μm": 3.9, "efficiency_of_an_ideal_solar_cell_0.5_μm_thick_by_direct_absorption_percent": 24.9}, "ground_state": {"method": "r²SCAN+rVV10", "program": "dft", "energy_above_hull_meV_per_atom": 0, "magnetic_order": "none"}, "notes_on_the_results": {"notes": ["Every transition is moved up by 0.49 eV, which makes the least direct gap 1.80 eV, as in HSE06. The band gap in HSE06 is 1.72 eV, and without phonons nothing is absorbed between the two.", "The transition across r²SCAN+rVV10's least direct gap, at Γ, is forbidden or nearly so: its Kane energy 2|p|²/m is under 0.01 eV. The first transition at that point whose mean Kane energy is 1 eV or more lies 0.63 eV higher.", "Some polarisation reaches 1 per μm at 1.80 eV, and at 2.03 eV all of them do, a spread of 0.23 eV. By axis, it is first reached at 1.80 eV across c and 2.03 eV along c.", "Up to 9 eV, the mean ε₂, smoothed by 0.1 eV, has peaks of 0.97 at 2.0 eV, 4.9 at 3.9 eV, 6.6 at 5.7 eV and 9.5 at 7.4 eV.", "Light of 589 nm lies above the direct gap, so the index there is the real part of a complex one, which we haven't tested and which can change fast with the wavelength. The mean index rises by 0.0692 from 656 to 486 nm, for an Abbe number of 23.1, which doesn't count, since the crystal absorbs at or near those wavelengths.", "Sunlight (AM1.5G) offers 21.9 mA/cm² above the band gap of 1.72 eV, of which a film 500 nm thick on a mirror, with no reflection at its front, absorbs 19.0 by direct transitions. With only the radiative loss of a perfect absorber with that gap, a film's efficiency would be 24.9%."]}, "run_times": {"this_property": ["HSE06 single point with band energies (11 atoms, 4×4×4 k-mesh, bands at 1 k-point): 32 s on 16 vCPUs (Intel Xeon).", "r²SCAN+rVV10 single point with independent-particle optics (11 atoms, 72 k-points, 102 bands, k·p interpolation between the k-points): 70 s on 4 vCPUs (Intel Xeon).", "r²SCAN+rVV10 single point with independent-particle optics (11 atoms, 72 k-points, 1 k-point for the optics, 18 empty bands): 43 s on 4 vCPUs (Intel Xeon).", "Together these used 16 vCPU-minutes."]}}